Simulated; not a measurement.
{"formula": "V3CAs", "space_group": "Cmcm", "property": "phonon spectrum", "method": {"name": "harmonic phonons by finite displacements in r²SCAN", "program": "Our DFT code for the forces and phonopy 4.13 for the interpolation, with our own scripts for the force constants and sums", "known_error": "In our tests of r²SCAN, 11 of 136 crystals with a measured structure had an imaginary mode, and in 7 crystals whose lowest mode was at 20i to 73i cm⁻¹, VASP's lay within 9 cm⁻¹ of it."}, "notes": ["The force constants are from frozen waves at 14 distinct wavevectors, on a superlattice that is at least 12 Å across.", "The electrons are smeared by 0.15 eV, which weakens any anomaly that comes from the Fermi surface.", "The zone's boundary is listed only where a wave doubles the cell.", "In a metal an imaginary mode can depend on the functional: in our test on a compound without moments, one of about 70i cm⁻¹ in r²SCAN was a real 75 in PBEsol.", "The k-points can move a metal's low modes far: in our tests a denser mesh raised one by half in one metal, and made a large imaginary one real in another.", "The dispersion's lines are in the reciprocal axes of the conventional cell, and run from Γ up to the wave that doubles the primitive cell. A point with * is interpolated, which is least sure for the lowest branches, and can make a real mode imaginary. A mode with * that lies below the lowest calculated one may be the interpolation's own error.", "A negative frequency is an imaginary one.", "Wavevectors q are in the reciprocal axes of the conventional cell. After ≡ comes the shortest equivalent one."], "caution": "Some of these results are doubtful; see the notes after them.", "values": {"has_imaginary_modes": true, "most_imaginary_frequency_cm-1": -61, "most_imaginary_at": "q = (1/2, 1/2, 0)", "highest_frequency_cm-1": 762, "optical_frequencies_at_gamma_cm-1": [107, 152, 160, 160, 181, 183, 200, 201, 204, 208, 210, 214, 228, 242, 246, 255, 258, 276, 286, 309, 374, 604, 606, 619, 625, 750, 758], "frequencies_at_zone_boundary_cm-1": {"q = (1/2, 1/2, 0)": [-61, 127, 144, 152, 162, 166, 193, 203, 205, 216, 218, 219, 226, 235, 235, 243, 245, 256, 259, 264, 268, 299, 299, 363, 596, 599, 612, 617, 752, 753], "q = (1, 0, 1/2) ≡ (0, 1, 1/2)": [-41, -41, 132, 132, 149, 149, 160, 160, 198, 198, 217, 217, 220, 220, 240, 240, 255, 255, 261, 261, 287, 287, 313, 313, 601, 601, 605, 605, 754, 754], "q = (1, 0, 0) ≡ (0, 1, 0)": [48, 85, 110, 113, 134, 135, 140, 162, 185, 194, 202, 213, 217, 232, 238, 240, 250, 251, 258, 259, 273, 293, 304, 351, 596, 596, 596, 612, 745, 762], "q = (0, 0, 1/2)": [68, 68, 93, 93, 136, 136, 171, 171, 199, 199, 213, 213, 220, 220, 229, 229, 240, 240, 265, 265, 287, 287, 325, 325, 617, 617, 617, 617, 754, 754], "q = (1/2, 1/2, 1/2)": [78, 78, 145, 145, 168, 168, 204, 204, 211, 211, 221, 221, 232, 232, 243, 243, 252, 252, 262, 262, 296, 296, 317, 317, 598, 598, 613, 613, 745, 745]}, "dispersion_cm-1": {"(ζ, 0, 0)": {"ζ = 0": [0, 0, 0, 107, 152, 160, 161, 181, 183, 200, 201, 204, 208, 210, 214, 228, 242, 246, 255, 258, 276, 286, 309, 374, 604, 606, 619, 625, 750, 758], "ζ = 1/2": [-24, 114, 137, 162, 162, 162, 202, 202, 203, 207, 213, 216, 220, 231, 240, 247, 253, 255, 259, 263, 266, 295, 302, 362, 601, 602, 609, 615, 752, 752], "ζ = 2/3*": [-62, 121, 123, 140, 151, 164, 181, 189, 197, 206, 207, 225, 227, 237, 240, 249, 252, 256, 260, 264, 274, 285, 299, 365, 603, 605, 617, 627, 751, 753], "ζ = 1": [48, 85, 110, 113, 134, 135, 140, 162, 185, 194, 202, 213, 217, 232, 238, 240, 250, 251, 258, 259, 273, 293, 304, 351, 596, 596, 596, 612, 745, 762]}, "(0, ζ, 0)": {"ζ = 0": [0, 0, 0, 107, 152, 160, 161, 181, 183, 200, 201, 204, 208, 210, 214, 228, 242, 246, 255, 258, 276, 286, 309, 374, 604, 606, 619, 625, 750, 758], "ζ = 1/2": [49, 68, 75, 122, 122, 154, 159, 162, 185, 193, 198, 201, 221, 222, 230, 233, 245, 248, 260, 266, 271, 290, 303, 362, 601, 602, 610, 620, 747, 760], "ζ = 1": [48, 85, 110, 113, 134, 135, 140, 162, 185, 194, 202, 213, 217, 232, 238, 240, 250, 251, 258, 259, 273, 293, 304, 351, 596, 596, 596, 612, 745, 762]}, "(0, 0, ζ)": {"ζ = 0": [0, 0, 0, 107, 152, 160, 161, 181, 183, 200, 201, 204, 208, 210, 214, 228, 242, 246, 255, 258, 276, 286, 309, 374, 604, 606, 619, 625, 750, 758], "ζ = 1/4*": [35, 48, 81, 94, 133, 161, 163, 177, 192, 203, 205, 208, 209, 215, 227, 228, 241, 244, 258, 266, 272, 288, 311, 358, 608, 610, 619, 623, 751, 757], "ζ = 1/2": [68, 68, 93, 93, 136, 136, 171, 171, 199, 199, 213, 213, 220, 220, 229, 229, 240, 240, 265, 265, 287, 287, 325, 325, 617, 617, 617, 617, 754, 754]}}, "density_of_states": {"bin_width_cm-1": 40, "percent_of_modes": [1, 2, 5, 11, 10, 19, 20, 8, 3, 1, 0, 0, 0, 0, 2, 11, 0, 0, 7, 0], "percent_imaginary": 0.8}, "mean_frequency_cm-1": null, "zero_point_energy_meV_per_atom": null, "vibrational_entropy_J_per_K_mol_atoms": null, "isochoric_heat_capacity_J_per_K_mol_atoms": null}, "structure": {"cell": {"a": 3.13, "b": 10.026, "c": 7.634}, "sites": [["V", "4c", 0, 0.0453, 0.25], ["V", "8f", 0, 0.3732, 0.052], ["C", "4a", 0, 0, 0], ["As", "4c", 0, 0.7418, 0.25]], "relaxed_in": "r²SCAN", "starting_structure": "a measured one from the Crystallography Open Database"}, "ground_state": {"method": "r²SCAN", "program": "our DFT code", "energy_above_hull_meV_per_atom": 23, "magnetic_order": "none"}, "notes_on_the_results": {"notes": ["The imaginary modes weren't calculated again with more k-points, although too few can make one where the bands are steep.", "There are imaginary modes at 4 of the 14 wavevectors that were calculated. The lowest calculated mode is 61i cm⁻¹ at q = (1/2, 1/2, 0). It has 78% of its kinetic energy on V and 20% on As. V moves furthest. So the crystal, as calculated, would distort at 0 K, unless zero-point motion prevents it. Heat can make such a structure stable, which harmonic phonons can't show.", "The sums over the modes don't count as values, since they need every mode to be real. With every imaginary mode, which is 0.8% of all, taken as a real one of the same size, the sums over the zone give a mean frequency of 300 cm⁻¹, a zero-point energy of 55.9 meV per atom, and at 298 K an entropy of 23.0 and a heat capacity of 20.5 J/(K·mol of atoms). The lowest gap in the spectrum runs from 374 to 594 cm⁻¹."]}, "run_times": {"this_property": ["Our DFT code, r²SCAN single point (10 atoms, 768 k-points): 53 s on 4 vCPUs (Intel Xeon).", "Our DFT code, r²SCAN single point, 99 runs: from 18 s (10 atoms, 768 k-points) to 4.6 min (40 atoms, 192 k-points) on 16 vCPUs, summing to 3.5 h.", "phonopy, phonon spectrum and thermal properties from given force constants (10 atoms): 2 s on 4 vCPUs (AMD EPYC).", "phonopy, phonon density of states from given force constants (10 atoms): 2 s on 4 vCPUs (AMD EPYC).", "phonopy, phonon dispersion from given force constants (10 atoms): 1 s on 4 vCPUs (AMD EPYC).", "Together these used 56 vCPU-hours."]}}